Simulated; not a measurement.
{"formula": "KPbSb", "space_group": "P6_3mc", "property": "refractive index and optical absorption", "method": {"name": "r²SCAN with spin–orbit coupling, by independent particles, with the shift that would give HSE06's gap without the coupling, and without excitons, local fields or phonons", "program": "dft", "known_error": "In our tests it missed 15 measured gaps of compounds of Tl, Pb or Bi by 0.4 eV on average, mostly too low, and eight refractive indices were 4% too high."}, "notes": ["Each transition is smeared by 0.1 eV, which limits how well an onset is placed.", "The remaining notes are on the crystal's structure and ground state.", "The ground state's two gaps alone don't show whether spin–orbit coupling has inverted the bands.", "Without spin–orbit coupling, the gap in r²SCAN+rVV10 of a compound of Pb, Bi or Po can be far wider than the real one, as it is in PbTe and Bi₂Te₃.", "With spin–orbit coupling a gap in r²SCAN+rVV10 is usually too narrow, unless the bands are inverted, so it needn't be nearer the real one than the gap without."], "caution": "Some of these results are doubtful; see the notes after them.", "structure": {"cell": {"a": 4.538, "c": 12.537}, "sites": [["K", "2b", "1/3", "2/3", 0], ["Pb", "2a", 0, 0, 0.2033], ["Sb", "2b", "1/3", "2/3", 0.319]], "relaxed_in": "r²SCAN+rVV10", "starting_structure": "a calculated one, made by putting other elements into a structure from the Materials Project or the Crystallography Open Database and relaxing it with the learned potential PET-OMat"}, "values": {"refractive_index_at_long_wavelengths": 3.81, "electronic_permittivity": 14.5, "refractive_index_at_589_nm": 3.73, "refractive_index_at_589_nm_by_polarisation": {"across c": 4.08, "along c": 2.92}, "birefringence_at_long_wavelengths": 0.935, "birefringence_at_589_nm": 1.166, "abbe_number": null, "onset_of_direct_absorption_at_1_per_μm_eV": 0.35, "onset_above_band_gap_eV": 0.01, "onset_of_direct_absorption_at_10_per_μm_eV": 1.24, "direct_absorption_at_589_nm_per_μm": 28, "efficiency_of_an_ideal_solar_cell_0.5_μm_thick_by_direct_absorption_percent": 6.6}, "ground_state": {"method": "r²SCAN+rVV10", "program": "dft", "energy_above_hull_meV_per_atom": 0, "magnetic_order": "none"}, "notes_on_the_results": {"notes": ["Every transition is moved up by 0.09 eV, which without the coupling would make the least direct gap 0.83 eV, as in HSE06. The coupling narrows r²SCAN's least direct gap by 0.48 eV, to 0.26 eV, which the shift makes 0.35 eV. It narrows r²SCAN's band gap by 0.31 eV, and the same change turns the 0.65 eV in HSE06 into 0.34 eV.", "The polarisations' onsets lie close together: their spread, from where one reaches 1 per μm to where all do, is 0.01 eV.", "Up to 7 eV, the mean ε₂, smoothed by 0.1 eV, has peaks of 14 at 2.5 eV and 14 at 3.4 eV.", "Light of 589 nm lies above the direct gap, so the index there is the real part of a complex one, which we haven't tested and which can change fast with the wavelength. The mean index doesn't rise from 656 nm to 486, where it is 3.70 and 3.38, so it has no Abbe number.", "Sunlight (AM1.5G) offers 68.1 mA/cm² above the band gap of 0.34 eV, of which a film 500 nm thick on a mirror, with no reflection at its front, absorbs 66.0. With only the radiative loss of a perfect absorber with that gap, a film's efficiency would be 6.6%.", "Without the coupling, by the same functional and shift, absorption would reach 1 per μm at 0.83 eV, which is 0.18 eV above its band gap of 0.65 eV; at 589 nm the absorption would be 34 per μm and the index 4.11; a film's efficiency would be 17.9%.", "The coupling could be strong enough here to have inverted the bands, which this crystal's symmetry wouldn't show. If it has, this isn't an ordinary insulator's spectrum."]}, "run_times": {"this_property": ["r²SCAN single point, 2 runs (6 atoms): 6 s (50 k-points) and 6 s (192 k-points) on 4 vCPUs.", "r²SCAN single point with band energies, 5 runs (6 atoms, 147 k-points): from 8 s (bands at 5 k-points) to 19 s (bands at 72 k-points) on 4 vCPUs, summing to 59 s.", "HSE06 single point with band energies (6 atoms, 108 k-points, bands at 3 k-points): 34 s on 16 vCPUs (AMD EPYC).", "r²SCAN+SOC single point with band energies (6 atoms, 108 k-points, with a search for the band edges over many further k-points): 13 s on 16 vCPUs (AMD EPYC).", "r²SCAN+SOC ground state and band symmetries (6 atoms, 72 k-points): 23 s on 16 vCPUs (AMD EPYC).", "r²SCAN+SOC single point with independent-particle optics (6 atoms, 192 k-points, 12,288-point k-mesh for the optics, 154 bands): 7.7 min on 16 vCPUs (Intel Xeon).", "r²SCAN single point with independent-particle optics (6 atoms, 192 k-points, 12,288-point k-mesh for the optics, 77 bands): 73 s on 16 vCPUs (AMD EPYC).", "r²SCAN single point with independent-particle optics (6 atoms, 192 k-points, 77 bands, k·p interpolation between the k-points): 27 s on 4 vCPUs (AMD EPYC).", "Together these used 2.8 vCPU-hours."]}}